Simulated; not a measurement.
{"formula": "Ba5Nb4O15", "space_group": "P-3m1", "property": "the electronic and static permittivities, Born charges and optical vibrations at Γ", "method": {"name": "the dielectric response, starting from the crystal as relaxed in HSE06", "program": "our DFT code", "run_in": "HSE06", "as_run": ["Our DFT code calculated the response to a field and the vibrations at Γ by perturbation theory in HSE06, for the relaxed crystal. The force constants come from a coarser k-mesh than usual, and are corrected by the change that r²SCAN shows between the two."], "by_quantity": ["birefringence: HSE06, of the electrons alone, at long wavelengths; in size", "refractive index: HSE06, of the electrons alone, at long wavelengths"], "in_general": "Perturbation theory gives the electronic permittivity and, except in most magnets, the Born charges. Where it can't take the ground state's functional, another stands in. Harmonic vibrations give the ions' part. Against measurements, r²SCAN's electronic permittivity was typically 5% off (HSE06's 2%), at worst 31% high or 66% low, and the top frequency 3%. Across 120 crystals, r²SCAN's static permittivity was typically 4% off below 20, and 21% above. Our DFT code gives the electrons' response and force constants. A repeat uses VASP. Our own scripts take slopes where runs give only forces or Berry phases, impose symmetry and sum rules, find the modes, and apply Gonze and Lee's formulas."}, "notes": ["Our DFT code calculated the response to a field and the vibrations at Γ by perturbation theory in HSE06, for the relaxed crystal. The force constants come from a coarser k-mesh than usual, and are corrected by the change that r²SCAN shows between the two."], "values": {"electronic_permittivity": 4.36, "static_permittivity": 103.7, "refractive_index": 2.087, "birefringence": 0.121, "lowest_optical_vibration_at_Γ_in_cm⁻¹": 59, "highest_vibration_at_Γ_without_the_longitudinal_shift_in_cm⁻¹": 872, "highest_vibration_at_Γ_with_the_longitudinal_shift_in_cm⁻¹": 878}, "structure": {"cell": {"a": 5.792, "c": 11.816}, "sites": [["Ba", "1a", 0, 0, 0], ["Ba", "2d", "1/3", "2/3", 0.208], ["Ba", "2d", "1/3", "2/3", 0.5699], ["Nb", "2c", 0, 0, 0.3157], ["Nb", "2d", "1/3", "2/3", 0.8953], ["O", "3e", 0.5, 0, 0], ["O", "6i", 0.1627, 0.8373, 0.3857], ["O", "6i", 0.1701, 0.8299, 0.8092]], "relaxed_in": "HSE06", "starting_structure": "a measured one from the Crystallography Open Database"}, "notes_on_the_results": {"notes": ["Electronic permittivity ε∞, with the ions held: 4.52 in the plane of a and b and 4.02 along c, with a mean of 4.36. Well below the gap and above the vibrations, the mean gives a refractive index of 2.087, and the birefringence is 0.121, with the lower index for a field along c.", "Born charges in e, as means over directions, with their range over an element's sites: Ba +2.63 to +3.10, Nb +5.80 to +7.15, O −2.97 to −2.42.", "Static permittivity, with the ions free and the cell held: 144 in the plane of a and b and 24.0 along c, with a mean of 104. Of the 99.3 that the ions add to the mean, 43.8 comes from the vibration at 59 cm⁻¹ (kinetic energy 63% Ba and 31% O) and 40.1 from that at 94 cm⁻¹ (58% O and 36% Ba). The polar vibrations' mean frequency, weighted by what each adds and taken over inverse squares, is 74 cm⁻¹.", "Optical vibrations at Γ, without the longitudinal shift, run from 59 to 872 cm⁻¹, and number 69. The lowest one's kinetic energy is 63% Ba and 31% O, and the highest one's 95% O. With the field that a long polar wave brings, the highest frequency in any direction is 878 cm⁻¹."]}, "run_times": {"this_calculation": ["Our DFT code, HSE06 DFPT Γ-point phonons with their ground state (24 atoms, 18 k-points): 13 min on 32 vCPUs (AMD EPYC).", "Our DFT code, r²SCAN DFPT Γ-point phonons with their ground state, 2 runs (24 atoms): 2.4 min (18 k-points) and 9.4 min (36 k-points) on 16 vCPUs.", "Our DFT code, HSE06 single point (24 atoms, 9 k-points): 36 s on 16 vCPUs (Intel Xeon).", "Our DFT code, HSE06 DFPT permittivity and Born charges with their ground state (24 atoms, 9 k-points): 9.2 min on 16 vCPUs (AMD EPYC).", "Our DFT code, HSE06 DFPT permittivity and Born charges with their ground state (24 atoms, 36 k-points): 5.1 min on 32 vCPUs (Intel Xeon).", "Our DFT code, r²SCAN DFPT permittivity and Born charges with their ground state (24 atoms, 9 k-points): 63 s on 4 vCPUs (AMD EPYC).", "Our DFT code, r²SCAN DFPT permittivity and Born charges with their ground state (24 atoms, 36 k-points, 48-point k-mesh for the field's response in a reduced basis): 7.7 min on 16 vCPUs (Intel Xeon).", "Together these used 18 vCPU-hours."]}}